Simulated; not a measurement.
{"formula": "Y3Sc3IrTe2", "space_group": "P-62m", "property": "phonon-limited electrical resistivity", "method": {"name": "An attempt at harmonic phonons and their coupling to the electrons by linear response in r²SCAN, without spin–orbit coupling", "program": "dft", "known_error": "In our tests, several metals that have been made had an imaginary phonon in PBEsol, and of the 48 that didn't, three had one in r²SCAN."}, "notes": ["The run wasn't on the structure given, but on the one to which it relaxes again in r²SCAN without moments."], "caution": "The crystal's structure or ground state is in some doubt; see the notes after the results.", "structure": {"cell": {"a": 7.971, "c": 4.021}, "sites": [["Y", "3f", 0.3898, 0, 0], ["Sc", "3g", 0.7705, 0, 0.5], ["Ir", "1a", 0, 0, 0], ["Te", "2d", "1/3", "2/3", 0.5]], "relaxed_in": "r²SCAN", "starting_structure": "a calculated one from the Open Quantum Materials Database"}, "values": {"resistivity_300K_microohm_cm": null}, "ground_state": {"method": "r²SCAN", "program": "dft", "energy_above_hull_meV_per_atom": 8, "magnetic_order": "ferromagnetic", "kind_of_order_is_decided_in_this_method": false}, "notes_on_the_results": {"notes": ["No value is given. The ground state has moments, which a run in PBEsol didn't keep, and this calculation is of the crystal without them.", "In r²SCAN it has an imaginary harmonic phonon, of 5.5i meV at q = (0.5, 0, 0) in the reciprocal axes of the cell that is given. The crystal may distort, or be held by its atoms' own motion, or the functional may be wrong. In that phonon, Ir has 63% of the atoms' mean square displacement, Sc 23% and Y 13%. That displacement is 100% in the plane of a and b. Of the mean square motion between Ir and its nearest neighbours (Sc), 13% is along the bonds and the rest across them.", "The remaining notes are on the crystal's structure and ground state.", "The magnetic order is undecided, since the lowest states are too close to rank with confidence. DFT often gives a metal weak moments that the real one lacks, so this one's may not be real."]}, "run_times": {"this_property": ["r²SCAN single point, 2 runs (9 atoms): 10 s (54 k-points) and 26 s (588 k-points) on 4 vCPUs (Intel Xeon).", "r²SCAN relaxation (9 atoms, 225 k-points, 4 steps): 23 s on 4 vCPUs (Intel Xeon).", "r²SCAN DFPT electron–phonon coupling with its ground state, Boltzmann resistivity and Eliashberg equations, stopped early after an imaginary phonon (9 atoms, 324 k-points, 12-point q-mesh): 4.4 min on 60 vCPUs (Intel Xeon).", "Together these used 4.4 vCPU-hours."]}}